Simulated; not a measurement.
{"material": "amorphous B₆₀Li₂₅Si₁₅ oxide", "nominal_atomic_percent": {"B": 25.81, "Li": 10.75, "O": 56.99, "Si": 6.45}, "how_its_cells_were_made": "The learned potential PET-MAD-S 1.6 cooled 6 melts of about 99 atoms (starting temperature 2400 to 3500 K) at 67 to 97 K/ps, with its pressure corrected to DFT's, to 45% of their starting temperature, and then to 300 K in a few ps. VASP, in r²SCAN+rVV10 without spin, then relaxed each glass's atoms and volume at 0 K. Springs kept the hot anions from pairing. So fast a quench leaves more disorder than a real glass has, and the composition may really crystallise or unmix.", "cell": "Number 4 of 6. One cell's values scatter about the glass's.", "atoms_in_the_cell": {"B": 26, "Li": 10, "O": 56, "Si": 6}, "structure": {"method": "A learned potential's quench, last relaxed in r²SCAN+rVV10 by our DFT code.", "cubic_cell_side_angstrom": 10.578, "positions_angstrom": {"B": [[5.76, 6.82, 1.52], [9.78, 7.66, 7.54], [9.02, 5.82, 9.02], [3.06, 4.22, 4.89], [1.14, 2.23, 8.63], [2.12, 3.68, 0.14], [10.16, 7.43, 5.14], [8.13, 10.39, 10.24], [4.83, 9.74, 8.05], [2.92, 6.21, 6.19], [2.73, 0.4, 8.99], [7.87, 8.27, 1.14], [3.86, 1.91, 0.31], [6.0, 0.06, 3.67], [9.7, 2.37, 2.56], [9.59, 5.14, 5.77], [10.05, 3.74, 7.86], [7.53, 10.25, 5.35], [8.59, 1.79, 4.8], [9.47, 7.44, 2.8], [2.3, 6.3, 3.85], [1.51, 9.51, 0.42], [6.01, 4.39, 2.0], [10.47, 7.7, 9.83], [10.14, 0.25, 1.22], [7.24, 10.32, 7.83]], "Li": [[1.36, 8.77, 2.75], [0.53, 5.12, 2.32], [5.37, 1.88, 8.79], [10.48, 4.06, 0.07], [10.53, 10.33, 8.85], [3.45, 4.55, 1.95], [8.27, 5.68, 0.95], [8.71, 4.5, 3.11], [7.19, 2.79, 0.36], [1.84, 6.72, 0.86]], "O": [[6.03, 3.74, 5.0], [1.87, 1.22, 8.15], [5.21, 8.41, 7.93], [6.97, 4.29, 7.39], [5.23, 5.82, 8.59], [10.41, 6.08, 5.22], [8.32, 4.97, 5.24], [3.17, 3.01, 0.75], [5.04, 9.7, 0.03], [3.55, 10.08, 8.19], [3.69, 7.5, 9.89], [0.76, 8.18, 0.17], [1.74, 4.84, 0.67], [1.41, 3.1, 9.69], [8.91, 8.43, 1.98], [7.06, 7.13, 1.35], [8.15, 10.43, 8.8], [3.13, 6.84, 7.38], [1.8, 6.88, 2.78], [8.02, 2.37, 5.91], [9.64, 4.46, 8.93], [9.52, 0.05, 0.01], [5.08, 3.6, 2.67], [1.76, 10.26, 9.83], [9.09, 6.51, 7.73], [10.12, 4.21, 6.59], [6.13, 10.19, 2.4], [3.68, 1.33, 9.69], [3.58, 2.96, 4.7], [2.69, 9.07, 1.18], [9.18, 2.61, 3.88], [7.75, 9.92, 6.63], [6.41, 9.83, 4.69], [9.45, 6.15, 2.51], [4.78, 7.74, 1.71], [4.84, 1.48, 1.16], [7.29, 4.13, 1.81], [8.43, 0.45, 4.63], [10.33, 8.36, 8.6], [3.08, 4.83, 6.11], [10.12, 3.44, 1.88], [7.67, 5.61, 9.54], [10.51, 2.46, 8.02], [9.78, 6.54, 10.06], [7.16, 0.82, 0.22], [9.6, 1.08, 2.16], [6.02, 3.45, 9.65], [10.06, 8.06, 3.93], [5.32, 5.52, 1.54], [5.51, 1.3, 4.0], [2.58, 6.92, 5.07], [5.89, 0.1, 7.99], [7.63, 9.08, 0.1], [0.75, 10.23, 1.46], [2.6, 4.9, 3.77], [10.03, 8.16, 6.28]], "Si": [[5.07, 2.83, 4.08], [4.33, 7.13, 8.43], [7.33, 3.85, 5.92], [4.04, 8.53, 0.52], [6.45, 4.76, 8.86], [5.83, 0.22, 0.92]]}}, "density": {"method": "The volume that VASP's r²SCAN+rVV10 gave after the learned potential's quench.", "known_error": "It was 4% from the measured density (root mean square) in 45 oxide glasses and dense films.", "g_per_cm3": 1.99}, "thermal_conductivity": {"method": "Calculated by the harmonic theory of Allen and Feldman, in r²SCAN+rVV10 without spin, by our plane-wave PAW DFT code. That relaxed the cell's atoms again at its volume, to 0.003 eV/Å, and found its force constants by perturbation theory, at 500 eV and Γ. They were interpolated to 4×4×4 wavevectors, with the long-ranged forces of the Born charges. A mode's diffusivity sums its couplings to the others by the heat flux, and we gave that sum's delta function a Gaussian's standard deviation of 1.8 meV, which is four spacings of the lower half of the modes. The modes have Bose–Einstein statistics, and the structure is frozen at every temperature. Anharmonicity, the long free paths of sound waves, any electrons' heat and a film's interfaces are left out.", "known_error": "It usually reads low, and it failed its check on films. For about 55 bulk oxide glasses at room temperature, it gave a median 0.8 of the measured value, and 0.65 to 1.1 for eight in ten. About a quarter of those were measured as diffusivities, which we multiplied by our own heat capacities. For 19 oxide and nitride films the median was 0.8 too, but that range was 0.5 to 1.6, and it predicted the changes between one laboratory's films no better than assuming none. In–Zn and In–Ga–Zn oxides read 0.45 to 0.75, and no oxide of Hf or Zr could be checked. Other temperatures are nearly unchecked, and the cold values can be much lower still, as Si₃N₄'s was at 100 K.", "cautions": ["Some of these results are doubtful; see the notes after them."], "at_300_k_w_per_m_k": 0.734, "along_x_y_and_z_at_300_k_w_per_m_k": [0.708, 0.695, 0.799], "by_temperature_w_per_m_k": {"100 K": 0.347, "150 K": 0.483, "200 K": 0.587, "250 K": 0.668, "300 K": 0.734, "400 K": 0.833, "500 K": 0.903, "600 K": 0.953}, "notes_on_the_results": {"cautions": ["In this cell, some interpolated modes away from Γ are imaginary, and are left out."]}}, "dielectric_response": {"method": "Perturbation theory in r²SCAN+rVV10 by our DFT code, on a shifted 2×2×2 mesh, with the ions' part from the harmonic modes at Γ. One soft mode can dominate that part in a cell.", "known_error": "These weren't themselves checked against measurements. In 356 oxide cells both constants were a median 2% above those of a method in VASP, whose static constant erred by about 25% against measured oxides. That one was 1.6 to 1.8 times too high for five of nine films with much La or Zr, and only 0.4 to 0.6 of the four highest measured constants, those of Nb₂O₅, SrTa₂O₆, LaLuO₃ and a bismuth borate.", "electronic_dielectric_constant": 2.2, "static_dielectric_constant": 4.61, "mean_born_charges_e": {"B": 2.21, "Li": 1.07, "O": -1.56, "Si": 3.19}}, "run_times": ["r²SCAN+rVV10 relaxation, perturbation theory with a field and Allen–Feldman sums in our DFT code (98 atoms): 272 s on 16 vCPUs (AMD EPYC)."]}